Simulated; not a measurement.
{"material": "amorphous As₁₄Se₈₆", "family": "infrared chalcogenide glasses", "design": {"base": "Se", "second": "As", "second_percent": 14, "third": null, "third_percent": 0, "fourth": null, "fourth_percent": 0}, "nominal_atomic_percent": {"As": 14.0, "Se": 86.0}, "method": "One cell of this glass, which learned potentials quenched from the melt and DFT then relaxed. One cell's values scatter about the glass's. The melts were cooled under a load, which was chosen to bring six trial glasses near their measured densities. So fast a quench leaves more disorder than a real glass has, and the composition may really crystallise or unmix. VASP then calculated the cells in r²SCAN+rVV10 at one k-point, without spin. A cell counts as relaxed if no force is over 0.15 eV/Å. A learned potential proposes how the ions follow a strain or a field, and directions in which it slides are pinned. That can leave one cell's modulus a fifth too high. The moduli are Voigt's averages, an upper bound. Neighbours are counted within 0.4 Å of the sum of their covalent radii but not across four-membered rings, and their means are over the atoms. The mean bond length averages each kind of bond's median. The formation energy is from the elements' crystals and molecules, whose runs had their own cutoff and k-meshes, with no correction. The electrons' responses are plain r²SCAN's. The spectrum is of independent electrons on a finer mesh, with the empty bands raised by HSE06's shift. Tauc's line is fitted where α is 100,000 to 400,000 per cm. The index is at 1550 nm, from that spectrum alone. The index leaves out the defects' absorption, below the Tauc gap or under 0.25 eV in r²SCAN. A nearly gapless cell's index can be a fifth from the others'.", "check_against_measurements": {"summary": "Against measurements on chalcogenide films and glasses, this method's mean error, and its root-mean-square error in a change, were: density 3% low and 4% (32 cases, and 1 with no value); Young's modulus 14% low and 20% (32 cases); index 7% high and 11% (18 cases); dielectric constant κ 4% high and 24% (8 cases, and 2 with no value); Tauc gap 22% low and 29% (27 cases). Over amorphous materials of all sorts, they were 1% high and 2% for 50 bond lengths, and 1% high and 13% for 53 coordination numbers. Between like materials the Tauc gap did no better than predicting no change. There were too few cases to judge dielectric constant κ. No formation energy or thermal conductivity was compared.", "properties": {"density": {"bar": "met", "least_change_taken_as_resolved": "10%"}, "Young's modulus": {"bar": "missed, with an error in a change of 20%, against a bar of 13% and 44% for predicting no change", "least_change_taken_as_resolved": "22%"}, "refractive index": {"bar": "missed, with an error in a change of 11%, against a bar of 3.5% and 22% for predicting no change", "least_change_taken_as_resolved": "13%"}, "mean bond length": {"bar": "missed, with an error in a change of 2.7% among films, against a bar of 2% and 22% for predicting no change", "least_change_taken_as_resolved": "4%"}, "mean coordination number": {"bar": "missed, with an error in a change of 13% (15% among films), against a bar of 10% and 69% for predicting no change", "least_change_taken_as_resolved": "17%"}}, "failed": {"Tauc gap, between like materials": "an error in a change of 29%, against a bar of 9% and 24% for predicting no change"}}, "atoms_in_the_cell": {"As": 14, "Se": 86}, "density_g_per_cm3": 4.18, "youngs_modulus_gpa": 10.577, "mean_coordination": 2.14, "mean_bond_length_angstrom": 2.379, "formation_energy_ev_per_atom": 0.047, "static_dielectric_constant": 8.312, "refractive_index": 2.642, "tauc_gap_ev": 1.556, "bulk_modulus_gpa": 10.257, "shear_modulus_gpa": 3.982, "electronic_dielectric_constant": 6.861, "hse06_gap_between_levels_at_gamma_ev": 1.809, "failures": [], "structure_from_the_learned_potential": {"cubic_cell_side_angstrom": 14.38, "positions_angstrom": {"As": [[0.783, 1.847, 5.044], [6.259, 5.456, 9.423], [11.717, 13.948, 2.07], [2.795, 1.538, 12.041], [7.182, 8.791, 13.441], [7.888, 3.586, 13.402], [3.967, 9.963, 11.979], [2.047, 3.929, 8.066], [1.788, 4.119, 14.157], [14.146, 2.345, 10.366], [14.165, 7.281, 0.3], [12.713, 9.551, 10.884], [0.763, 8.587, 6.188], [7.479, 10.753, 5.875]], "Se": [[8.119, 9.647, 1.103], [3.909, 13.457, 10.44], [2.899, 10.283, 1.984], [0.818, 12.283, 12.083], [0.596, 5.852, 12.953], [2.979, 13.107, 4.905], [8.026, 1.634, 4.938], [1.726, 7.93, 4.073], [12.432, 6.24, 7.34], [4.252, 3.167, 7.391], [10.782, 6.778, 3.439], [11.727, 11.695, 11.457], [4.945, 4.062, 3.735], [1.142, 4.094, 5.826], [10.668, 7.061, 8.679], [9.554, 0.176, 1.138], [12.741, 0.438, 9.97], [4.936, 11.797, 9.167], [0.121, 12.099, 3.173], [7.752, 9.864, 8.966], [5.929, 13.093, 7.444], [5.666, 12.485, 0.957], [5.648, 1.823, 14.151], [6.835, 5.327, 12.288], [8.647, 3.967, 7.765], [6.735, 0.208, 12.762], [4.211, 8.694, 9.898], [9.775, 2.733, 12.095], [1.866, 2.06, 2.887], [12.699, 13.234, 14.379], [13.846, 7.089, 3.689], [5.754, 9.074, 6.286], [12.996, 2.49, 4.085], [12.407, 0.635, 7.649], [10.832, 9.421, 8.273], [9.238, 8.944, 12.229], [3.35, 12.358, 0.831], [3.147, 5.693, 1.05], [9.199, 12.845, 13.92], [2.191, 10.321, 7.053], [6.156, 10.785, 12.54], [4.245, 14.349, 6.472], [11.629, 6.025, 12.167], [4.196, 6.387, 10.339], [0.446, 1.351, 12.493], [13.869, 5.526, 9.082], [8.29, 11.791, 10.132], [1.027, 7.225, 9.44], [10.522, 3.388, 9.037], [14.014, 5.545, 1.988], [10.034, 10.85, 0.467], [3.687, 8.034, 13.408], [3.396, 1.018, 14.317], [8.198, 7.929, 10.414], [12.825, 10.661, 4.138], [4.09, 1.89, 3.552], [5.246, 3.248, 9.534], [10.499, 12.391, 9.609], [7.653, 1.366, 11.014], [0.503, 9.962, 11.897], [6.178, 13.252, 3.123], [7.64, 1.899, 7.236], [11.841, 7.469, 13.987], [10.14, 3.966, 1.976], [12.245, 2.983, 7.475], [8.82, 5.245, 0.46], [3.077, 3.912, 12.146], [4.5, 8.879, 1.058], [8.808, 9.585, 4.208], [1.625, 13.039, 10.024], [10.632, 8.323, 5.148], [13.105, 9.932, 8.541], [1.535, 1.714, 8.854], [2.219, 7.109, 7.404], [5.937, 11.066, 4.082], [9.621, 12.664, 4.426], [9.497, 4.811, 4.033], [5.849, 5.585, 6.936], [11.539, 11.958, 5.592], [11.78, 3.849, 13.017], [7.361, 7.378, 6.727], [10.123, 0.652, 4.684], [5.228, 4.748, 1.497], [1.263, 12.351, 6.296], [13.03, 1.609, 1.91], [14.242, 11.63, 0.917]]}}, "structure_relaxed_by_dft": {"cubic_cell_side_angstrom": 14.604, "positions_angstrom": {"As": [[0.963, 2.106, 4.952], [6.295, 5.697, 9.58], [12.308, 0.135, 2.178], [2.737, 1.959, 11.751], [7.453, 9.368, 13.96], [7.45, 3.91, 14.188], [4.122, 10.103, 12.398], [2.22, 3.937, 8.08], [1.756, 4.356, 14.491], [14.165, 2.37, 10.127], [14.0, 7.261, 0.159], [13.059, 9.656, 10.883], [0.899, 8.583, 6.222], [7.461, 10.872, 6.004]], "Se": [[8.414, 10.664, 1.172], [4.31, 13.234, 10.605], [2.92, 10.267, 1.995], [1.023, 12.37, 12.206], [0.929, 6.26, 13.245], [2.603, 13.336, 4.876], [8.31, 1.733, 4.978], [1.837, 7.966, 4.089], [12.4, 6.321, 7.41], [4.497, 3.118, 7.727], [10.936, 6.956, 3.676], [12.221, 11.856, 11.485], [5.009, 3.458, 3.634], [1.667, 4.276, 5.746], [10.744, 7.029, 8.904], [10.179, 0.328, 0.951], [13.192, 0.199, 9.987], [4.947, 12.118, 8.64], [14.597, 11.712, 3.086], [7.772, 10.093, 9.509], [5.606, 13.831, 7.18], [5.599, 12.624, 1.173], [5.5, 1.473, 14.001], [6.63, 5.344, 12.633], [8.776, 4.05, 7.895], [7.331, 0.153, 13.31], [4.17, 8.981, 10.221], [9.33, 3.196, 12.406], [1.668, 2.185, 2.637], [13.923, 14.198, 0.488], [14.133, 7.287, 3.694], [5.755, 9.266, 6.701], [13.308, 2.902, 4.366], [12.221, 0.422, 7.786], [10.824, 9.454, 8.651], [9.469, 9.159, 12.651], [3.288, 12.452, 0.973], [3.162, 5.782, 1.332], [10.511, 13.252, 13.971], [2.14, 10.453, 7.091], [6.277, 11.153, 12.828], [3.642, 0.222, 6.37], [12.361, 4.865, 12.212], [4.228, 6.647, 10.503], [0.437, 1.777, 12.372], [14.046, 5.578, 8.96], [8.555, 11.888, 10.701], [0.946, 7.282, 9.455], [10.595, 3.381, 9.203], [14.19, 5.695, 2.015], [10.597, 11.231, 0.59], [4.146, 8.098, 13.708], [3.493, 0.387, 13.469], [8.309, 8.121, 10.944], [12.772, 10.592, 4.106], [3.904, 1.547, 2.86], [5.35, 3.468, 9.905], [10.707, 12.425, 9.817], [8.38, 1.226, 11.502], [0.672, 10.072, 11.824], [6.044, 13.332, 3.381], [7.805, 1.994, 7.266], [11.915, 6.65, 13.633], [10.118, 4.207, 2.028], [12.185, 2.737, 7.575], [8.792, 5.574, 0.608], [3.398, 4.04, 12.795], [4.72, 9.05, 1.188], [8.704, 9.582, 4.395], [1.943, 13.365, 10.313], [10.605, 8.452, 5.387], [13.121, 9.894, 8.481], [1.301, 1.769, 8.575], [2.389, 7.254, 7.588], [5.782, 11.152, 4.324], [9.775, 12.908, 4.447], [9.698, 4.918, 4.196], [5.938, 5.725, 7.167], [11.601, 11.986, 5.604], [11.61, 2.885, 13.225], [7.38, 7.631, 7.279], [10.366, 0.646, 4.714], [5.244, 4.816, 1.716], [1.021, 12.358, 6.298], [12.969, 2.456, 2.095], [14.001, 11.867, 0.814]]}}, "run_times": ["melt and quench on a learned NEP in LAMMPS, and an anneal on PET-MAD-S 1.6, 6 runs (100 atoms): 725 to 1,108 s each on 4 vCPUs (AMD EPYC, Intel Xeon).", "r²SCAN+rVV10 relaxation in VASP, 6 runs (100 atoms): 564 to 3,057 s each on 16 vCPUs (AMD EPYC, Intel Xeon).", "r²SCAN response to a field in VASP, 3 runs (100 atoms): 1,364 to 3,310 s each on 16 vCPUs (AMD EPYC, Intel Xeon).", "r²SCAN+rVV10 force constants in VASP, 3 runs (100 atoms): 422 to 781 s each on 16 vCPUs (AMD EPYC, Intel Xeon).", "r²SCAN+rVV10 elastic constants in VASP, 5 runs (100 atoms): 684 to 1,525 s each on 16 vCPUs (AMD EPYC, Intel Xeon).", "HSE06 levels in VASP, 4 runs (100 atoms): 198 to 472 s each on 16 vCPUs (AMD EPYC, Intel Xeon).", "r²SCAN optical spectrum in VASP, 4 runs (100 atoms): 577 to 844 s each on 16 vCPUs (AMD EPYC, Intel Xeon).", "r²SCAN response to a field in VASP, with no result: 3,125 s on 16 vCPUs (Intel Xeon).", "r²SCAN+rVV10 elastic constants in VASP, with no result: 1,231 s on 16 vCPUs (AMD EPYC)."]}